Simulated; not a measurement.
{"formula": "Ca2Au7In", "space_group": "P-4m2", "property": "electric field gradients and quadrupole couplings", "method": {"name": "r²SCAN", "program": "dft", "known_error": "These runs use's own PAW data, which differ from the ground state's."}, "notes": ["The gradients are for atoms at rest. Vzz is the tensor's principal value of largest size. A coupling is the size of eQVzz/h, for the isotope's tabulated quadrupole moment Q (Stone, IAEA, INDC(NDS)-0833, 2021). A site's number counts its element's sites in the structure's order.", "Spin–orbit coupling is left out, which can move the gradients at and beside Au and In. In our tests it moved some heavy elements' by next to nothing, and Bi's in Bi₂Se₃ by over half."], "caution": "Some of these results are doubtful; see the notes after them.", "values": {"sites": {"Ca": {"Vzz_1e21_V_per_m2": 2.6, "asymmetry": 0.22, "isotope": "43Ca", "quadrupole_coupling_size_MHz": 2.57, "highest_NQR_line_MHz": 0.548}, "Au1": {"Vzz_1e21_V_per_m2": 11.9, "asymmetry": 0.0, "Vzz_axis": "along c", "isotope": "197Au", "quadrupole_coupling_size_MHz": 157, "highest_NQR_line_MHz": 78.5}, "Au2": {"Vzz_1e21_V_per_m2": 12.1, "asymmetry": 0.0, "Vzz_axis": "along c", "isotope": "197Au", "quadrupole_coupling_size_MHz": 160, "highest_NQR_line_MHz": 80.2}, "Au3": {"Vzz_1e21_V_per_m2": -5.03, "asymmetry": 0.0, "Vzz_axis": "along c", "isotope": "197Au", "quadrupole_coupling_size_MHz": 66.6, "highest_NQR_line_MHz": 33.3}, "Au4": {"Vzz_1e21_V_per_m2": -29.2, "asymmetry": 0.09, "Vzz_axis": "along c (towards a neighbouring Au)", "isotope": "197Au", "quadrupole_coupling_size_MHz": 387, "highest_NQR_line_MHz": 194}, "Au5": {"Vzz_1e21_V_per_m2": -31.4, "asymmetry": 0.03, "Vzz_axis": "along c (towards a neighbouring Au)", "isotope": "197Au", "quadrupole_coupling_size_MHz": 415, "highest_NQR_line_MHz": 208}, "In": {"Vzz_1e21_V_per_m2": -1.31, "asymmetry": 0.0, "isotope": "115In", "quadrupole_coupling_size_MHz": 24.5, "highest_NQR_line_MHz": 4.08}}}, "structure": {"cell": {"a": 4.025, "c": 13.376}, "sites": [["Ca", "2g", 0, 0.5, 0.241], ["Au", "1a", 0, 0, 0], ["Au", "1b", 0.5, 0.5, 0], ["Au", "1c", 0.5, 0.5, 0.5], ["Au", "2g", 0, 0.5, 0.6521], ["Au", "2g", 0, 0.5, 0.8514], ["In", "1d", 0, 0, 0.5]], "relaxed_in": "r²SCAN", "starting_structure": "a calculated one from the Alexandria database"}, "ground_state": {"method": "r²SCAN", "program": "dft", "energy_above_hull_meV_per_atom": 52, "magnetic_order": "none"}, "notes_on_the_results": {"notes": ["At Au3, a coarser mesh of k-points changes the gradient by 6%.", "By Löwdin's projections in the DFT code, Au2's d orbitals hold 9.76 electrons, and dxy + dx²−y² − (dxz + dyz)/2 − dz² is −0.01, with z along the axis of Vzz; Au4's d orbitals hold 9.71 electrons, and dxy + dx²−y² − (dxz + dyz)/2 − dz² is +0.04, with z along the axis of Vzz; Au5's d orbitals hold 9.73 electrons, and dxy + dx²−y² − (dxz + dyz)/2 − dz² is +0.04, with z along the axis of Vzz. These counts move charge from anions to cations, so they compare only between sites with like neighbours, and to about 0.03 electron. A positive imbalance makes Vzz more positive, but uneven p orbitals, which aren't counted, often outweigh it.", "The gradient at Au1, Au2, Au3, Au4 and Au5 is less sure than the known error says. Those of linear gold(I) were 11 to 38% too small, and those of square-planar gold(III) up to 1.9 mm/s off, most of all where the measured one is near zero.", "At Ca and In, a coarser mesh of k-points may change the gradient by up to a quarter, or by 0.04 × 10²¹ V/m² where it is small."]}, "run_times": {"this_property": ["r²SCAN single point with electric field gradients (10 atoms, 1,800 k-points): 98 s on 4 vCPUs (Intel Xeon).", "r²SCAN single point with electric field gradients on a coarser k-mesh as a check (10 atoms, 864 k-points): 62 s on 4 vCPUs (Intel Xeon).", "r²SCAN single point (10 atoms, 392 k-points): 73 s on 4 vCPUs (Intel Xeon).", "Together these used 16 vCPU-minutes."]}}